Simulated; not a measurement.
{"material": "amorphous Sb₃₉Ge₂₂Te₃₉", "family": "selector and phase-change alloys", "design": {"base": "Ge", "second": "Te", "second_percent": 39, "third": "Sb", "third_percent": 39, "fourth": null, "fourth_percent": 0}, "nominal_atomic_percent": {"Ge": 22.0, "Sb": 39.0, "Te": 39.0}, "method": "One cell of this glass, which learned potentials quenched from the melt and DFT then relaxed. One cell's values scatter about the glass's. The melts were cooled under a load, which was chosen to bring six trial glasses near their measured densities. So fast a quench leaves more disorder than a real glass has, and the composition may really crystallise or unmix. The cells were relaxed in r²SCAN+rVV10 at one k-point, without spin, first by VASP and then more tightly by our DFT code, which moved this cell's atoms by up to 1.09 Å. The density, the neighbours, the spectrum and HSE06's levels are our DFT code's, of the cells as it left them. The moduli, the formation energy and any dielectric constant are VASP's, of the cells as VASP had left them. A cell counts as relaxed if no force is over 0.15 eV/Å. A learned potential proposes how the ions follow a strain or a field, and directions in which it slides are pinned. That can leave one cell's modulus a fifth too high. The moduli are Voigt's averages, an upper bound. Neighbours are counted within 0.4 Å of the sum of their covalent radii but not across four-membered rings, and their means are over the atoms. The mean bond length averages each kind of bond's median. The formation energy is from the elements' crystals and molecules, whose runs had their own cutoff and k-meshes, with no correction. The electrons' responses are plain r²SCAN's. The spectrum is our DFT code's, of independent electrons on a 2×2×2 mesh, with the empty bands raised by HSE06's shift. Tauc's line is fitted where α is 100,000 to 400,000 per cm. The index is at 1550 nm, from that spectrum alone. The index leaves out the defects' absorption, below the Tauc gap or under 0.25 eV in r²SCAN. A nearly gapless cell's index can be a fifth from the others'. In plain r²SCAN this cell's gap is 0.54 eV at Γ, but 0.33 eV on the spectrum's mesh, so a gap at Γ overstates its band gap.", "check_against_measurements": {"summary": "Against measurements on chalcogenide films and glasses, this method's mean error, and its root-mean-square error in a change, were: density 3% low and 4% (32 cases, and 1 with no value); Young's modulus 14% low and 20% (32 cases); index 7% high and 11% (18 cases); dielectric constant κ 4% high and 24% (8 cases, and 2 with no value); Tauc gap 22% low and 29% (27 cases). Over amorphous materials of all sorts, they were 1% high and 2% for 50 bond lengths, and 1% high and 13% for 53 coordination numbers. Between like materials the Tauc gap did no better than predicting no change. There were too few cases to judge dielectric constant κ. No formation energy or thermal conductivity was compared. The check didn't have our DFT code's relaxation, spectra and levels, so the errors with those are untested.", "properties": {"density": {"bar": "met", "least_change_taken_as_resolved": "10%"}, "Young's modulus": {"bar": "missed, with an error in a change of 20%, against a bar of 13% and 44% for predicting no change", "least_change_taken_as_resolved": "22%"}, "refractive index": {"bar": "missed, with an error in a change of 11%, against a bar of 3.5% and 22% for predicting no change", "least_change_taken_as_resolved": "13%"}, "mean bond length": {"bar": "missed, with an error in a change of 2.7% among films, against a bar of 2% and 22% for predicting no change", "least_change_taken_as_resolved": "4%"}, "mean coordination number": {"bar": "missed, with an error in a change of 13% (15% among films), against a bar of 10% and 69% for predicting no change", "least_change_taken_as_resolved": "17%"}}, "failed": {"Tauc gap, between like materials": "an error in a change of 29%, against a bar of 9% and 24% for predicting no change"}}, "atoms_in_the_cell": {"Ge": 22, "Sb": 38, "Te": 38}, "density_g_per_cm3": 5.793, "youngs_modulus_gpa": null, "mean_coordination": 2.959, "mean_bond_length_angstrom": 2.78, "formation_energy_ev_per_atom": 0.081, "refractive_index": 5.26, "tauc_gap_ev": 0.481, "bulk_modulus_gpa": null, "shear_modulus_gpa": null, "hse06_gap_between_levels_at_gamma_ev": 0.736, "failures": ["It gave no response to a field. As VASP had left it, its gap in r²SCAN is under 0.25 eV, which is too narrow for a finite field."], "structure_from_the_learned_potential": {"cubic_cell_side_angstrom": 14.483, "positions_angstrom": {"Ge": [[1.691, 2.998, 0.685], [12.927, 8.99, 8.772], [10.712, 10.476, 12.721], [0.452, 5.567, 3.429], [6.302, 9.782, 0.064], [10.656, 7.863, 8.926], [0.878, 4.278, 6.941], [13.769, 13.907, 11.46], [13.656, 7.17, 7.175], [11.906, 5.897, 12.13], [6.062, 5.334, 2.066], [12.054, 2.107, 14.197], [5.099, 11.692, 11.034], [8.806, 0.917, 4.58], [2.326, 10.584, 4.333], [13.708, 11.648, 10.285], [8.126, 13.484, 9.716], [3.996, 9.274, 0.778], [12.162, 3.013, 4.61], [7.404, 3.13, 2.208], [9.901, 8.21, 13.259], [7.817, 7.847, 0.133]], "Sb": [[9.523, 0.102, 7.719], [13.112, 3.353, 11.885], [2.962, 4.448, 11.604], [9.493, 10.306, 2.224], [11.057, 5.392, 1.986], [7.332, 7.627, 6.127], [4.059, 13.388, 1.873], [4.491, 13.414, 12.978], [13.394, 10.132, 12.613], [4.378, 6.901, 12.11], [10.575, 12.06, 4.253], [8.586, 1.563, 0.313], [7.494, 3.856, 7.411], [10.171, 11.838, 10.367], [13.633, 5.0, 8.78], [3.027, 1.011, 11.638], [6.906, 11.672, 1.879], [5.259, 1.973, 9.945], [12.119, 7.397, 0.081], [1.463, 11.284, 8.775], [12.62, 9.298, 2.357], [1.95, 12.022, 12.938], [7.33, 0.817, 11.527], [2.242, 11.212, 1.274], [4.2, 2.307, 5.492], [9.543, 6.663, 11.057], [12.02, 12.981, 8.238], [6.213, 1.221, 7.28], [9.948, 6.079, 6.949], [4.149, 5.877, 7.995], [10.565, 12.197, 0.325], [13.577, 13.503, 3.334], [2.19, 0.165, 5.549], [11.147, 1.718, 9.793], [5.788, 9.746, 4.782], [13.404, 11.649, 0.978], [11.657, 10.613, 6.607], [6.129, 4.885, 9.789]], "Te": [[3.126, 10.017, 10.742], [1.649, 0.385, 2.621], [6.511, 5.702, 13.774], [1.488, 6.617, 5.853], [2.828, 4.665, 2.465], [3.609, 9.696, 6.601], [13.308, 3.397, 1.753], [0.4, 2.697, 5.013], [11.14, 14.175, 12.015], [8.842, 3.059, 10.693], [11.499, 3.647, 7.45], [6.09, 12.238, 8.695], [11.854, 0.47, 5.546], [8.184, 12.694, 5.56], [2.065, 6.675, 9.74], [0.728, 4.86, 13.294], [5.955, 5.223, 5.351], [2.899, 3.122, 8.02], [14.473, 1.535, 9.978], [0.129, 11.839, 5.427], [8.339, 6.9, 2.508], [10.268, 0.427, 2.287], [2.436, 7.667, 13.995], [11.895, 7.141, 5.201], [7.579, 13.278, 14.173], [0.45, 0.03, 13.747], [2.343, 13.907, 8.73], [0.725, 8.261, 2.648], [6.26, 7.915, 8.706], [10.085, 4.128, 14.134], [6.918, 10.071, 12.017], [4.212, 2.634, 13.771], [4.203, 12.696, 4.649], [13.688, 7.685, 11.068], [9.213, 9.887, 8.006], [4.433, 7.957, 3.021], [6.234, 1.123, 3.407], [9.262, 3.722, 4.065]]}}, "structure_relaxed_by_dft": {"cubic_cell_side_angstrom": 14.697, "positions_angstrom": {"Ge": [[1.629, 3.207, 0.568], [13.261, 9.222, 9.0], [11.003, 10.547, 12.97], [0.291, 5.788, 3.45], [6.577, 10.026, 0.019], [10.975, 8.109, 9.285], [0.735, 4.367, 6.998], [14.014, 14.075, 11.469], [13.914, 7.361, 7.319], [12.153, 5.961, 12.501], [6.297, 5.413, 1.83], [12.084, 2.145, 14.307], [5.162, 11.909, 11.144], [8.775, 1.325, 4.398], [2.447, 10.678, 4.349], [14.043, 11.795, 10.256], [8.418, 13.812, 9.552], [4.24, 9.547, 0.697], [11.848, 3.122, 5.65], [7.612, 3.125, 1.83], [10.308, 8.246, 13.545], [8.112, 8.024, 0.07]], "Sb": [[9.151, 0.425, 6.969], [12.944, 3.236, 11.911], [3.14, 4.64, 11.792], [9.635, 10.525, 2.464], [11.819, 5.506, 1.914], [7.434, 7.638, 6.023], [3.852, 13.819, 2.031], [4.459, 13.712, 12.999], [13.665, 10.369, 12.6], [4.579, 7.109, 12.327], [10.737, 12.278, 4.529], [9.173, 1.303, 0.397], [7.408, 3.801, 7.164], [10.171, 11.976, 10.644], [14.133, 5.311, 9.07], [3.12, 1.204, 11.681], [7.102, 11.907, 1.926], [5.373, 1.974, 9.899], [12.713, 7.694, 0.171], [1.566, 11.414, 8.723], [12.832, 9.327, 2.606], [2.017, 12.23, 13.176], [7.18, 0.491, 11.508], [2.402, 11.444, 1.256], [3.834, 2.356, 5.566], [9.842, 6.796, 11.325], [12.107, 12.893, 8.715], [5.953, 1.233, 7.144], [10.137, 6.284, 7.443], [4.192, 5.951, 8.052], [10.864, 12.213, 0.475], [13.789, 13.403, 3.437], [2.016, 0.066, 5.739], [10.923, 1.728, 10.466], [5.875, 9.781, 4.764], [13.676, 11.621, 1.138], [11.751, 10.678, 6.874], [6.295, 4.875, 9.689]], "Te": [[3.273, 10.153, 10.648], [1.336, 0.404, 2.68], [6.797, 5.905, 13.78], [1.428, 6.649, 5.812], [2.608, 4.703, 2.633], [3.727, 9.762, 6.59], [13.639, 3.253, 1.523], [14.512, 2.822, 5.186], [11.408, 14.157, 12.257], [8.72, 2.835, 11.846], [11.584, 3.983, 8.307], [6.234, 12.492, 8.841], [11.92, 0.451, 6.263], [8.242, 12.749, 5.666], [2.153, 6.842, 9.791], [0.848, 4.992, 13.376], [5.96, 5.314, 5.234], [2.732, 3.159, 8.089], [14.401, 1.581, 10.058], [0.162, 11.74, 5.464], [8.541, 6.937, 2.403], [10.494, 0.216, 2.652], [2.71, 7.722, 14.304], [12.058, 6.817, 5.504], [7.767, 13.592, 14.464], [0.502, 14.618, 13.776], [2.41, 14.075, 8.674], [0.781, 8.371, 2.64], [6.382, 7.908, 8.647], [10.392, 4.398, 14.408], [7.069, 10.382, 12.16], [4.422, 2.737, 13.709], [4.101, 12.997, 4.752], [14.026, 7.91, 11.324], [9.338, 9.95, 8.208], [4.595, 8.129, 2.901], [6.342, 1.302, 3.375], [9.382, 3.799, 3.725]]}}, "structure_as_vasp_had_left_it": {"cubic_cell_side_angstrom": 14.63, "positions_angstrom": {"Ge": [[1.562, 3.099, 0.558], [13.02, 9.201, 8.842], [10.836, 10.563, 12.936], [0.296, 5.642, 3.357], [6.449, 9.86, 0.045], [10.766, 8.022, 9.013], [0.877, 4.468, 6.822], [13.851, 13.97, 11.518], [13.866, 7.407, 7.131], [11.949, 6.003, 12.315], [6.214, 5.4, 2.041], [12.168, 2.144, 14.093], [5.075, 11.797, 11.166], [8.904, 1.0, 4.712], [2.459, 10.593, 4.446], [13.761, 11.66, 10.396], [8.22, 13.633, 9.895], [4.139, 9.453, 0.799], [12.07, 3.011, 5.246], [7.533, 3.117, 2.179], [10.118, 8.222, 13.376], [7.987, 7.875, 0.051]], "Sb": [[9.631, 0.152, 7.85], [13.262, 3.43, 11.864], [3.056, 4.593, 11.71], [9.599, 10.524, 2.328], [11.438, 5.364, 1.929], [7.472, 7.648, 6.081], [3.974, 13.642, 1.992], [4.408, 13.571, 13.071], [13.514, 10.113, 12.81], [4.571, 6.994, 12.3], [10.681, 12.273, 4.378], [8.887, 1.471, 0.422], [7.519, 3.85, 7.444], [10.254, 11.927, 10.547], [14.069, 5.321, 8.865], [3.077, 1.086, 11.712], [6.971, 11.772, 1.926], [5.281, 2.031, 10.001], [12.465, 7.635, 0.154], [1.362, 11.329, 8.819], [12.676, 9.301, 2.576], [1.909, 12.13, 13.166], [7.3, 0.844, 11.648], [2.313, 11.354, 1.343], [4.161, 2.271, 5.614], [9.632, 6.802, 11.117], [12.067, 13.024, 8.38], [6.185, 1.195, 7.368], [10.068, 6.125, 7.118], [4.087, 6.029, 7.923], [10.735, 12.357, 0.432], [13.808, 13.468, 3.372], [2.176, 0.092, 5.751], [11.124, 1.763, 10.058], [5.87, 9.802, 4.865], [13.518, 11.596, 1.092], [11.687, 10.685, 6.678], [6.142, 5.092, 9.704]], "Te": [[3.129, 10.087, 10.734], [1.55, 0.462, 2.674], [6.667, 5.687, 13.828], [1.507, 6.783, 5.633], [2.666, 4.692, 2.459], [3.758, 9.804, 6.751], [13.492, 3.228, 1.562], [0.157, 2.791, 5.05], [11.209, 14.234, 12.114], [8.814, 3.151, 10.969], [11.681, 3.838, 7.855], [6.118, 12.467, 8.86], [12.089, 0.388, 5.823], [8.292, 12.874, 5.646], [2.044, 6.813, 9.729], [0.731, 4.987, 13.314], [6.052, 5.216, 5.362], [2.838, 3.279, 8.037], [14.521, 1.478, 10.065], [0.172, 11.801, 5.455], [8.529, 6.906, 2.422], [10.524, 0.407, 2.476], [2.646, 7.702, 14.216], [12.001, 6.967, 5.269], [7.677, 13.472, 14.449], [0.33, 14.506, 13.866], [2.396, 13.937, 8.713], [0.62, 8.177, 2.289], [6.479, 7.934, 8.728], [10.248, 4.201, 14.27], [6.968, 10.229, 12.125], [4.279, 2.741, 13.739], [4.168, 12.838, 4.758], [13.717, 7.786, 11.139], [9.229, 9.954, 7.949], [4.551, 8.08, 3.038], [6.41, 1.142, 3.543], [9.423, 3.758, 3.974]]}}, "notes_on_the_results": {"why_null": "Values of youngs_modulus_gpa, bulk_modulus_gpa and shear_modulus_gpa that aren't known to be sound are left out."}, "run_times": ["melt and quench on a learned NEP in LAMMPS, and an anneal on PET-MAD-S 1.6, 6 runs (98 to 102 atoms): 1,217 to 1,682 s each on 4 vCPUs (AMD EPYC).", "r²SCAN+rVV10 relaxation in our DFT code, 6 runs (98 to 102 atoms): 62 to 349 s each on 8 vCPUs (AMD EPYC, Intel Xeon).", "r²SCAN optical spectrum and HSE06 levels in our DFT code, 6 runs (98 to 102 atoms): 112 to 158 s each on 16 vCPUs (AMD EPYC)."]}